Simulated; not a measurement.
{"material": "BiITe on PtSe₂", "family": "stacked monolayers of unlike semiconductors", "design": {"first": "PtSe2", "second": "BiITe"}, "what": "The band offsets of one monolayer on another. The barrier for an electron is the second sheet's conduction edge less the first's, and for a hole the first's valence edge less the second's. Where a sheet's two faces are of different elements, the one named last faces the other sheet. A polar sheet's free structure may be given either way up. No sheet's stability was tested. Structures are Cartesian, in Å.", "method": "The programs are VASP 6.6.1 (our patched build r9) and our DFT code, both without spin polarisation. Each free sheet is relaxed in r²SCAN+rVV10 in VASP, within its structure type, after a rough relaxation in PBEsol. Its band edges against the vacuum are from HSE06 in VASP, plus a shift by spin–orbit coupling. Its r²SCAN edges, which are given for comparison, are also VASP's, without the coupling. For PtSe₂, the spin–orbit shift is from r²SCAN in VASP. For BiITe, the spin–orbit shift is the difference between HSE06's bands with and without the coupling, in our DFT code. That sheet's bands are then interpolated onto a finer k-mesh, with the help of r²SCAN's bands with the coupling, also from our DFT code. The rise in the vacuum level across BiITe is from HSE06 in VASP, plus what the coupling adds to it in our DFT code's HSE06. A slightly strained common cell gives the spacing, the binding and the dipole that joining makes, which is added to the offsets. The stack is relaxed in r²SCAN+rVV10 in VASP, with no dipole correction. Its binding and dipole are from single points in r²SCAN+rVV10 in our DFT code, with a dipole correction and without spin–orbit coupling. The common cell stands for a twisted or incommensurate stack, on which the spacing and binding depend. The sheets' mixing of states and screening of each other are left out, as are excitons, and an alloy is one ordered cell. The check against measurements used only VASP, with spin–orbit shifts from r²SCAN, so the steps in our DFT code are untested against measurement.", "check_against_measurements": {"summary": "No barrier for electrons was scored against a measurement in this family. Five between dichalcogenides of Mo, W or Pt were missed by 0.07 eV on average (Baranowski 2017, Li 2021, Catanzaro 2023, Zhao 2024, Zhang 2025). The one that was found for another sheet, from MoS₂ into BN, is converted from two measurements for holes that disagree (Xing 2020, Huberich 2026), and the calculation is 1.3 eV under their mean. The barrier for holes failed its check, mostly through doubtful measurements that it missed by up to 2.8 eV, as from WSe₂ into SnS₂ (Zribi 2019). It was 0.4 to 0.5 eV too small into BN from three dichalcogenides (Ulstrup 2019, Sushko 2020, Magorrian 2022), and 0.4 too large from MoSe₂ into PbI₂ (Xiao 2020). From WS₂ into GaS it is 0.97 eV, against 0.58 for stoichiometric GaS and 0.92 for a sulphur-poor film (Lu 2021). The least change below is a guess from those misses. No binding energy was checked.", "properties": {"barrier for electrons": {"bar": "unchecked", "least_change_taken_as_resolved": "0.6 eV"}}, "failed": {"barrier for holes": "an error in a change of 1.12 eV, against a bar of 0.35 and 1.07 for predicting no change, mostly through three doubtful measurements among nine"}}, "caution": "Some of these results are doubtful; see the notes after them.", "first": {"name": "PtSe2", "formula": "PtSe2", "structure_type": "octahedra, like CdI₂", "edges_against_the_facing_vacuum_eV": {"r2SCAN": {"valence": -5.928, "conduction": -4.34}, "HSE06": {"valence": -6.099, "conduction": -4.167}, "HSE06_with_spin_orbit_shift": {"valence": -5.895, "conduction": -4.154}}, "edges_in_this_cell's_zone": ["Γ", "0.49 Å⁻¹ from Γ"], "gap_eV": 1.741, "least_direct_gap_eV": 2.075, "vacuum_rise_from_far_to_facing_side_eV": 0.0, "before_relaxing": {"symbols": ["Se", "Pt", "Se"], "cell": [[3.6608, 0.0, 0.0], [-1.8304, 3.170346, 0.0], [0.0, 0.0, 16.888908]], "positions": [[-0.0, 2.113564, 7.0], [0.0, 0.0, 8.444454], [1.8304, 1.056782, 9.888908]]}, "relaxed": {"symbols": ["Se", "Pt", "Se"], "cell": [[3.688999, 0.0, 0.0], [-1.844499, 3.194767, 0.0], [0.0, 0.0, 16.65252]], "positions": [[-0.0, 2.129845, 7.0], [-0.0, 0.0, 8.32626], [1.844499, 1.064922, 9.65252]]}}, "second": {"name": "BiITe", "formula": "BiTeI", "structure_type": "octahedra, like CdI₂", "edges_against_the_facing_vacuum_eV": {"r2SCAN": {"valence": -5.803, "conduction": -3.918}, "HSE06": {"valence": -5.993, "conduction": -3.869}, "HSE06_with_spin_orbit_shift": {"valence": -5.725, "conduction": -4.751}}, "edges_in_this_cell's_zone": ["0.24 Å⁻¹ from Γ", "0.07 Å⁻¹ from Γ"], "gap_eV": 0.974, "least_direct_gap_eV": 1.144, "vacuum_rise_from_far_to_facing_side_eV": -0.572, "before_relaxing": {"symbols": ["I", "Bi", "Te"], "cell": [[4.3043, 0.0, 0.0], [-2.15215, 3.727633, 0.0], [0.0, 0.0, 17.378938]], "positions": [[0.0, 2.485089, 7.0], [0.0, 0.0, 8.698362], [2.15215, 1.242544, 10.378938]]}, "relaxed": {"symbols": ["I", "Bi", "Te"], "cell": [[4.355657, 0.0, 0.0], [-2.177829, 3.77211, 0.0], [0.0, 0.0, 17.788384]], "positions": [[-0.0, 2.51474, 7.0], [-0.0, 0.0, 9.077752], [2.177829, 1.25737, 10.788384]]}}, "alignment": "type I, with both carriers lowest in BiITe", "barriers_from_first_into_second_eV": {"electron": -0.705, "hole": -0.062}, "stack": {"principal_strains": [[0.0113, 0.0113], [-0.011, -0.011]], "spacing_A": 3.518, "rigid_binding_meV_per_A2": 13.41, "rise_of_second_sheet_by_the_dipole_eV": -0.108, "before_relaxing": {"symbols": ["Se", "Pt", "Se", "Se", "Pt", "Se", "Se", "Pt", "Se", "Se", "Pt", "Se", "I", "Bi", "Te", "I", "Bi", "Te", "I", "Bi", "Te"], "cell": [[7.461571, 0.0, 0.0], [-3.730785, 6.461911, 0.0], [0.0, 0.0, 23.869904]], "positions": [[-0.0, 2.153971, 7.0], [0.0, 0.0, 8.32626], [1.865392, 1.076985, 9.65252], [-1.865393, 5.384926, 7.0], [-1.865393, 3.230956, 8.32626], [-0.0, 4.30794, 9.65252], [3.730786, 2.153971, 7.0], [3.730786, 0.0, 8.32626], [5.596178, 1.076985, 9.65252], [1.865393, 5.384926, 7.0], [1.865393, 3.230956, 8.32626], [3.730785, 4.30794, 9.65252], [2.79719, 0.17, 16.869904], [4.040786, 2.32397, 14.792152], [1.553595, 2.323971, 13.08152], [-0.933595, 2.323971, 16.869904], [0.31, 4.477941, 14.792152], [-2.177191, 4.477941, 13.08152], [2.797191, 4.477941, 16.869904], [0.31, 0.17, 14.792152], [5.28438, 0.17, 13.08152]]}, "relaxed": {"symbols": ["Se", "Pt", "Se", "Se", "Pt", "Se", "Se", "Pt", "Se", "Se", "Pt", "Se", "I", "Bi", "Te", "I", "Bi", "Te", "I", "Bi", "Te"], "cell": [[7.461571, 0.0, 0.0], [-3.730785, 6.461911, 0.0], [0.0, 0.0, 23.958807]], "positions": [[-0.002842, 2.153106, 7.001586], [-0.00039, -0.001009, 8.303745], [1.868642, 1.068627, 9.60468], [-1.864474, 5.390093, 7.0], [5.596001, 3.235683, 8.302933], [0.002707, 4.307496, 9.614843], [3.731556, 2.154277, 7.001898], [3.733206, -0.000992, 8.303731], [5.599217, 1.088447, 9.597816], [1.866681, 5.381321, 7.00137], [1.863867, 3.228477, 8.305346], [3.722484, 4.305369, 9.609229], [2.794431, 0.174498, 16.958663], [4.040164, 2.325832, 14.861583], [1.550219, 2.334916, 13.124545], [-0.935676, 2.319582, 16.958807], [0.30983, 4.477246, 14.863203], [-2.169592, 4.478749, 13.119491], [2.801628, 4.477459, 16.95807], [0.310872, 0.168836, 14.862866], [5.279325, 0.157279, 13.131039]]}}, "notes_on_the_results": {"warnings": ["One barrier is too near zero for this method to settle the type of alignment."]}, "run_times": ["HSE06 bands of a free sheet in our DFT code, on 12×12 k-points (3 atoms): 35 s on 16 vCPUs (Intel Xeon).", "HSE06 bands of a free sheet with spin–orbit coupling in our DFT code, on 12×12 k-points (3 atoms): 598 s on 16 vCPUs (Intel Xeon).", "r²SCAN bands of a free sheet with spin–orbit coupling in our DFT code, on 24×24 k-points (3 atoms): 79 s on 16 vCPUs (Intel Xeon).", "single point in r²SCAN+rVV10, in our DFT code, 3 runs (9 to 21 atoms): 20 to 25 s each on 8 vCPUs (AMD EPYC, Intel Xeon)."]}